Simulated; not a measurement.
{"formula": "VZn15", "space_group": "P-6m2", "property": "a calculation that gave no result", "of": {"calculation": "the Boltzmann equation for a magnet"}, "method": {"name": "An attempt at harmonic phonons and their coupling to each spin's electrons by linear response in PBEsol, without spin–orbit coupling, and then at the Boltzmann equation", "program": "dft"}, "notes": ["The remaining notes are on the crystal's structure and ground state.", "r²SCAN can give a metal moments that are too large, or that the real one lacks, and can choose the wrong order."], "caution": "The crystal's structure or ground state is in some doubt; see the notes after the results.", "structure": {"cell": {"a": 5.522, "c": 8.606}, "sites": [["V", "1a", 0, 0, 0], ["Zn", "1b", 0, 0, 0.5], ["Zn", "2h", "1/3", "2/3", 0.2502], ["Zn", "3j", 0.5016, 0.4984, 0], ["Zn", "3k", 0.4996, 0.5004, 0.5], ["Zn", "6n", 0.8341, 0.1659, 0.2516]], "relaxed_in": "r²SCAN", "starting_structure": "a calculated one from the Alexandria database"}, "ground_state": {"method": "r²SCAN", "program": "dft", "energy_above_hull_meV_per_atom": 21, "magnetic_order": "antiferromagnetic"}, "notes_on_the_results": {"notes": ["It was stopped before it finished.", "The remaining notes are on the crystal's structure and ground state.", "A non-collinear magnetic order, of which none was calculated, is likely to be lower.", "In its magnetic order, a distortion strains the crystal by up to 0.5% and shifts atoms by up to 0.02 Å, which is averaged out in the structure that is given."]}, "run_times": {"this_calculation": ["PBEsol single point (32 atoms, 24 k-points, spin-polarised): 65 s on 4 vCPUs (Intel Xeon).", "PBEsol single point (32 atoms, 243 k-points, spin-polarised): 78 s on 16 vCPUs (Intel Xeon).", "PBEsol relaxation (32 atoms, 96 k-points, spin-polarised, 5 steps): 55 s on 16 vCPUs (Intel Xeon).", "PBEsol DFPT electron–phonon coupling with its ground state and Boltzmann resistivity, unfinished (32 atoms, 72 k-points, 9-point q-mesh, spin-polarised): 20 h on 60 vCPUs (Intel Xeon).", "Together these used 1201 vCPU-hours."]}}